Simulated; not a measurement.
{"formula": "C26H30N2NiO4P2S4", "space_group": "P-1", "property": "electric field gradients and quadrupole couplings", "method": {"name": "r²SCAN+rVV10", "program": "our DFT code", "known_error": "In our tests on 74 crystals, none a known magnet or with a U, 83 quadrupole couplings lay typically 10% from the measured ones, but small ones can be far off, and in four salts with nearly degenerate d orbitals Fe's Mössbauer splittings were mostly 1.6 to 3 times too large."}, "notes": ["The gradients are for atoms at rest. Vzz is the tensor's principal value of largest size. A coupling is the size of eQVzz/h, for the isotope's tabulated quadrupole moment Q (Stone, IAEA, INDC(NDS)-0833, 2021). A site's number counts its element's sites in the structure's order.", "The gradient at Ni is less sure than the known error says. In our repeats of gradients over 0.3 × 10²¹ V/m² that passed our other checks, our DFT code's and VASP's sizes differed by over a quarter at 17 of 48 sites of Ni and 12 of 44 of Ir, against 4% of all others.", "The gradients are those of the magnetic state, whose order, uneven filling of the orbitals or slight distortion can give a site a gradient or an asymmetry that the structure's symmetry forbids. Where it makes a site's atoms differ, the largest is given. An NQR line leaves out the hyperfine field of that order, which would split it.", "Our tests had no ²H, and no ¹⁴N in a molecule. Where water or a CH₃, NH₃ or NH₄ group turns, a measured coupling is an average, and can be far smaller.", "The remaining notes are on the crystal's structure and ground state.", "Without a U, the gap in r²SCAN+rVV10 of a compound with moments on an open d shell can be several times too narrow.", "r²SCAN+rVV10 can choose the wrong magnetic order, or give one to a crystal that really has none."], "caution": "Some of these results are doubtful; see the notes after them.", "structure": {"cell": {"a": 6.851, "b": 9.104, "c": 12.165, "alpha": 76.25, "beta": 75.37, "gamma": 82.26}, "sites": [["N", "2i", 0.1109, 0.1753, 0.045], ["H", "2i", -0.0022, 0.0976, 0.3282], ["H", "2i", 0.0595, 0.5133, 0.8454], ["H", "2i", 0.0569, 0.5523, 0.3917], ["H", "2i", 0.079, 0.7001, 0.5324], ["H", "2i", 0.1333, 0.9773, 0.4285], ["H", "2i", 0.1746, 0.7245, 0.9029], ["H", "2i", 0.2238, 0.9852, 0.2768], ["H", "2i", 0.3102, 0.498, 0.1337], ["H", "2i", 0.2905, 0.2626, 0.4524], ["H", "2i", 0.3976, 0.0734, 0.4543], ["H", "2i", 0.4077, 0.0947, -0.0048], ["H", "2i", 0.4596, 0.2837, 0.7549], ["H", "2i", 0.4322, 0.2085, 0.32], ["H", "2i", 0.4094, 0.4651, 0.3163], ["H", "2i", 0.4506, 0.7055, 0.9488], ["Ni", "1a", 0, 0, 0], ["C", "2i", 0.0154, 0.716, 0.9115], ["C", "2i", 0.0496, 0.4008, 0.1216], ["C", "2i", 0.0857, 0.4667, 0.624], ["C", "2i", 0.0888, 0.9904, 0.3468], ["C", "2i", 0.1592, 0.6082, 0.5824], ["C", "2i", 0.1925, 0.3479, 0.6868], ["C", "2i", 0.2555, 0.4065, 0.1096], ["C", "2i", 0.3093, 0.1819, 0.0328], ["C", "2i", 0.3408, 0.635, 0.6046], ["C", "2i", 0.3748, 0.3747, 0.7069], ["C", "2i", 0.3873, 0.2949, 0.0641], ["C", "2i", 0.4187, 0.1917, 0.4136], ["C", "2i", 0.449, 0.5173, 0.6667], ["P", "2i", 0.0824, 0.1705, 0.7507], ["O", "2i", 0.0305, 0.1347, 0.6381], ["O", "2i", 0.3986, 0.7775, 0.5633], ["S", "2i", 0.1759, 0.8076, 0.1303], ["S", "2i", 0.2762, 0.0143, 0.8192]], "relaxed_in": "r²SCAN+rVV10", "starting_structure": "a measured one from the Crystallography Open Database"}, "values": {"sites": {"N": {"Vzz_1e21_V_per_m2": -6.53, "asymmetry": 0.23, "Vzz_axis": "at 59° to its shortest bond (to C)", "isotope": "14N", "quadrupole_coupling_size_MHz": 3.23, "highest_NQR_line_MHz": 2.61}, "H1": {"Vzz_1e21_V_per_m2": 2.69, "asymmetry": 0.08, "isotope": "2H", "quadrupole_coupling_size_MHz": 0.186, "highest_NQR_line_MHz": 0.144}, "H2": {"Vzz_1e21_V_per_m2": 2.86, "asymmetry": 0.05, "isotope": "2H", "quadrupole_coupling_size_MHz": 0.198, "highest_NQR_line_MHz": 0.151}, "H3": {"Vzz_1e21_V_per_m2": 2.84, "asymmetry": 0.06, "isotope": "2H", "quadrupole_coupling_size_MHz": 0.196, "highest_NQR_line_MHz": 0.15}, "H4": {"Vzz_1e21_V_per_m2": 2.83, "asymmetry": 0.07, "isotope": "2H", "quadrupole_coupling_size_MHz": 0.196, "highest_NQR_line_MHz": 0.15}, "H5": {"Vzz_1e21_V_per_m2": 2.78, "asymmetry": 0.1, "isotope": "2H", "quadrupole_coupling_size_MHz": 0.192, "highest_NQR_line_MHz": 0.149}, "H6": {"Vzz_1e21_V_per_m2": 2.91, "asymmetry": 0.08, "isotope": "2H", "quadrupole_coupling_size_MHz": 0.201, "highest_NQR_line_MHz": 0.155}, "H7": {"Vzz_1e21_V_per_m2": 2.64, "asymmetry": 0.09, "isotope": "2H", "quadrupole_coupling_size_MHz": 0.183, "highest_NQR_line_MHz": 0.141}, "H8": {"Vzz_1e21_V_per_m2": 2.81, "asymmetry": 0.03, "isotope": "2H", "quadrupole_coupling_size_MHz": 0.194, "highest_NQR_line_MHz": 0.147}, "H9": {"Vzz_1e21_V_per_m2": 2.7, "asymmetry": 0.09, "isotope": "2H", "quadrupole_coupling_size_MHz": 0.187, "highest_NQR_line_MHz": 0.144}, "H10": {"Vzz_1e21_V_per_m2": 2.79, "asymmetry": 0.12, "isotope": "2H", "quadrupole_coupling_size_MHz": 0.193, "highest_NQR_line_MHz": 0.15}, "H11": {"Vzz_1e21_V_per_m2": 2.88, "asymmetry": 0.07, "isotope": "2H", "quadrupole_coupling_size_MHz": 0.199, "highest_NQR_line_MHz": 0.153}, "H12": {"Vzz_1e21_V_per_m2": 2.76, "asymmetry": 0.05, "isotope": "2H", "quadrupole_coupling_size_MHz": 0.191, "highest_NQR_line_MHz": 0.146}, "H13": {"Vzz_1e21_V_per_m2": 2.68, "asymmetry": 0.09, "isotope": "2H", "quadrupole_coupling_size_MHz": 0.185, "highest_NQR_line_MHz": 0.143}, "H14": {"Vzz_1e21_V_per_m2": 2.94, "asymmetry": 0.08, "isotope": "2H", "quadrupole_coupling_size_MHz": 0.203, "highest_NQR_line_MHz": 0.156}, "H15": {"Vzz_1e21_V_per_m2": 2.92, "asymmetry": 0.06, "isotope": "2H", "quadrupole_coupling_size_MHz": 0.202, "highest_NQR_line_MHz": 0.155}, "Ni": {"Vzz_1e21_V_per_m2": -3.4, "asymmetry": 0.47, "isotope": "61Ni", "quadrupole_coupling_size_MHz": 13.3, "highest_NQR_line_MHz": 6.9}, "C1": {"Vzz_1e21_V_per_m2": 2.99, "asymmetry": 0.82}, "C2": {"Vzz_1e21_V_per_m2": 3.05, "asymmetry": 0.04}, "C3": {"Vzz_1e21_V_per_m2": 3.04, "asymmetry": 0.08}, "C4": {"Vzz_1e21_V_per_m2": 5.05, "asymmetry": 0.06}, "C5": {"Vzz_1e21_V_per_m2": 2.17, "asymmetry": 0.28}, "C6": {"Vzz_1e21_V_per_m2": 1.5, "asymmetry": 0.81}, "C7": {"Vzz_1e21_V_per_m2": 3.87, "asymmetry": 0.05}, "C8": {"Vzz_1e21_V_per_m2": 3.07, "asymmetry": 0.8}, "C9": {"Vzz_1e21_V_per_m2": -3.66, "asymmetry": 0.08}, "C10": {"Vzz_1e21_V_per_m2": 3.48, "asymmetry": 0.16}, "C11": {"Vzz_1e21_V_per_m2": 2.88, "asymmetry": 0.11}, "C12": {"Vzz_1e21_V_per_m2": 4.61, "asymmetry": 0.05}, "C13": {"Vzz_1e21_V_per_m2": 1.9, "asymmetry": 0.25}, "P": {"Vzz_1e21_V_per_m2": 4.89, "asymmetry": 0.51}, "O1": {"Vzz_1e21_V_per_m2": 15.5, "asymmetry": 0.73, "isotope": "17O", "quadrupole_coupling_size_MHz": 9.6, "highest_NQR_line_MHz": 2.65}, "O2": {"Vzz_1e21_V_per_m2": 17.0, "asymmetry": 0.67, "isotope": "17O", "quadrupole_coupling_size_MHz": 10.5, "highest_NQR_line_MHz": 2.93}, "S1": {"Vzz_1e21_V_per_m2": 16.6, "asymmetry": 0.48, "isotope": "33S", "quadrupole_coupling_size_MHz": 27.8, "highest_NQR_line_MHz": 14.4}, "S2": {"Vzz_1e21_V_per_m2": 16.6, "asymmetry": 0.44, "isotope": "33S", "quadrupole_coupling_size_MHz": 27.8, "highest_NQR_line_MHz": 14.4}}}, "ground_state": {"method": "r²SCAN+rVV10", "program": "our DFT code", "energy_above_hull_meV_per_atom": 207, "magnetic_order": "ferromagnetic", "kind_of_order_is_decided_in_this_method": false}, "notes_on_the_results": {"notes": ["By Löwdin's projections, N's p orbital along the axis of Vzz holds 1.55 electrons, and the two across it 1.19 each on average. These counts move charge from anions to cations, so they compare only between sites with like neighbours, and to about 0.03 electron. In our tests such counts followed large changes of a gradient, but not always those of about 10%.", "Where the asymmetry is near 1, Vzz's sign and axis say little.", "The remaining notes are on the crystal's structure and ground state.", "Its volume ends 6% smaller than in the measured structure from which it began. The calculation leaves out thermal and zero-point expansion.", "The magnetic order is undecided, since the lowest states are too close to rank with confidence.", "The gap depends on the order: in r²SCAN+rVV10 and on the same k-points, another state, with opposed spins and no net moment, has a gap that is 0.05 eV wider."]}, "run_times": {"this_property": ["Our DFT code, r²SCAN+rVV10 single point with electric field gradients (69 atoms, 72 k-points, spin-polarised): 67 s on 16 vCPUs (AMD EPYC).", "Our DFT code, r²SCAN+rVV10 single point (69 atoms, 72 k-points, spin-polarised): 98 s on 16 vCPUs (AMD EPYC).", "Together these used 44 vCPU-minutes."]}}